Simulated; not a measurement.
{"step": "Al(CH3)(Cp)* → Al(Cp)* + CH3*", "abbreviations": {"Cp": "cyclopentadienyl, C5H5"}, "face": "CoAl(110)", "about": "Part of a network of reactions for the thermal atomic layer deposition of CoAl on itself. The slab was cut from the crystal at rev-vdW-DF2's lattice (a = 2.839 Å), and is 6.2 Å thick, with its lowest 50% of atoms held and Al and Co outermost. It's the face that NiAl and RhAl have lowest in rev-vdW-DF2, and its surface energy is 5% above that of CoAl's own lowest, (210), at the middle of the film's range of chemical potentials. In rev-vdW-DF2's tests of this slab with Cl, CO and an adatom, a finer k-mesh than the energies' moved an energy of adsorption by up to 0.02 eV (0.8%), a wider cell (where the site was the same) by 0.006 eV (0.3%), and more held layers by 0.04 eV (1.9%), where the percentages are of those energies' mean size. The clean slab has no moment in rev-vdW-DF2, but r²SCAN+rVV10 has a magnetic state that is 41 meV an atom lower, which isn't used.", "method": "Plane-wave PAW DFT in our DFT code. rev-vdW-DF2 made the structures and vibrations, from starts that learned potentials proposed, and r²SCAN+rVV10, optB88-vdW and RPBE are single points on those structures. optB88-vdW is close kin to rev-vdW-DF2, so their agreement shows little, and RPBE has no dispersion, so it binds large fragments too weakly. A star marks what is adsorbed. Each fragment is alone in its cell on a clean face, where a film that grows is crowded and rough. Energies are electronic, with no zero-point energy unless they say so. The slab is Al32Co32, with its lowest 32 atoms held, in a cell of 0.91 nm² by 25 Å, with a dipole correction. Its k-mesh is 2×2 shifted for structures and 3×3 shifted for energies, which are extrapolated from a Gaussian smearing of 0.2 eV. Each energy had a search for lower electronic states. rev-vdW-DF2's also tested for a magnet, and the other methods have spin only where it found one. Wavenumbers are with the slab held still, so by the reduced mass the stretch of a bond to one of its atoms is too low, by up to about half where that atom is much the lighter. Reactants and products are each at their lowest found, and apart, from runs that aren't among those timed here. Atoms count as bonded within 1.22 times the sum of their covalent radii plus 0.1 Å, and hollows of different stacking aren't told apart.", "search": "The learned potential PET-MAD began 18 scans and 40 guesses with the bonds half made, and refined the lowest, which it also tried at 24 other places. Another learned potential climbed from 32 copies of the lowest tops. DFT tried 1 of the lowest paths, and a lower one may exist. Moves between sites and conformers are taken to be faster than the step. One calculator jumped between all these structures, which is the likely cause of any warning on its trajectory's energy.", "known_errors": ["Against 15 barriers of small molecules on Ru, Rh, Ir and NiAl, derived from measurements (three are those of functionals that match molecular beams, one of them RPBE), the mean absolute error was 0.41 eV (46% of the mean size) in rev-vdW-DF2, 0.50 (55%) in r²SCAN+rVV10, 0.35 (39%) in optB88-vdW and 0.16 (18%) in RPBE. On average rev-vdW-DF2 put the 7 from the gas 0.56 eV (77%) too low, the 5 splittings on the surface 0.29 eV (31%) too low and the 3 recombinations 0.28 eV (22%) too high. In rev-vdW-DF2, 29 differences between them of over 0.2 eV (0.87 on average) were 58% off, and 86% had the right sign. So rev-vdW-DF2 missed our pass mark (0.2 eV and 25%, with differences under 50% off and 85% right in sign). RPBE met it. Trends between faces are barely tested. No measured case had a halogen, a precursor or a large ligand, or was on Mo or a silicide.", "In all 26 whole reactions that were checked against tabulated enthalpies (of metal halides, carbonyls and RuO₄), all four methods put the way from the gaseous precursor to the film too far uphill, by a mean 1.6 to 1.9 eV a molecule (47% to 57% of the mean size). Their spread doesn't show this error, and how it's shared among the steps is unknown.", "A random 162 steps were searched again on PET-MAD alone, about three times as hard and from another seed. In rev-vdW-DF2 its top was over 0.1 eV lower (about 14% of a typical barrier) in 24, and that much higher in 11. Only 10 of the lower ones were converged saddles that lead to the products, and those were at most 0.5 eV lower.", "As a test of the program alone, VASP made r²SCAN+rVV10 single points on the same structures for 1099 steps of smaller fragments without spin. Its barriers differed from our DFT code's by a mean 0.004 eV (0.6% of their mean size), and by at most 0.03."], "outcome": "The top is a saddle that was converged on DFT's forces, with a negative curvature along its mode. DFT relaxations from its two sides gave the structures before and after it. Those could stop at 0.05 eV/Å, so either may be a shelf and no true minimum.", "top_above_the_reactants_eV": {"rev-vdW-DF2": 1.04, "r²SCAN+rVV10": 1.09, "optB88-vdW": 1.11, "RPBE": 1.37, "range": "0.33 eV, 29% of their mean size (0.07 eV without RPBE)"}, "reaction_energy_eV": {"rev-vdW-DF2": 0.29, "r²SCAN+rVV10": 0.34, "optB88-vdW": 0.21, "RPBE": -0.19, "range": "0.53 eV, 206% of their mean size (0.13 eV without RPBE)", "signs": "differ, but only by RPBE's"}, "rates": {"about": "By transition-state theory, at kT/h over the highest in free energy of the top and the two sides, with no tunnelling, diffusion or count of equivalent paths. Where two fragments meet, a constant is per site, and is to be multiplied by both coverages. The adsorbate's atoms vibrate harmonically on a rigid slab, with imaginary modes and those under 50 cm⁻¹ raised to that, which understates the entropy of what is loosely bound.", "°C": [200, 300, 400], "forward": {"rev-vdW-DF2_zero_point_change_to_the_top_eV": -0.04, "rev-vdW-DF2_prefactor_over_the_top_at_300_°C_per_s": "5.0e+11", "log10_rate_constant_per_s": {"rev-vdW-DF2": [1.1, 2.9, 4.2], "r²SCAN+rVV10": [0.5, 2.5, 3.8], "optB88-vdW": [0.3, 2.3, 3.7], "RPBE": [-2.5, 0.0, 1.7], "range": [3.6, 2.9, 2.5], "range_without_RPBE": [0.8, 0.6, 0.5]}}, "backward": {"rev-vdW-DF2_zero_point_change_to_the_top_eV": -0.06, "rev-vdW-DF2_prefactor_over_the_top_at_300_°C_per_s": "5.2e+10", "log10_rate_constant_per_s": {"rev-vdW-DF2": [3.4, 4.6, 5.5], "r²SCAN+rVV10": [3.4, 4.6, 5.5], "optB88-vdW": [1.8, 3.3, 4.4], "RPBE": [-5.2, -2.5, -0.5], "range": [8.6, 7.1, 6.0], "range_without_RPBE": [1.6, 1.3, 1.1]}}}, "in_rev-vdW-DF2": {"apart": {"Al(CH3)(Cp)*": "Al to 2 Al and 2 Co; C to 1 Co (×2); C to 1 Al and 1 Co (×2); C to 1 Al", "Al(Cp)*": "Al to 2 Al and 2 Co", "CH3*": "C to 1 Al and 2 Co"}, "along_the_path": {"before": {"eV_against_the_top_on_the_structures_mesh": -1.08, "parting_Al1–C2_Å": 1.97, "bonded": "Al to 2 Al and 2 Co; C to 1 Co (×2); C to 1 Al and 1 Co (×2); C to 1 Al"}, "top": {"eV_against_the_top_on_the_structures_mesh": 0.0, "parting_Al1–C2_Å": 2.47, "bonded": "Al to 2 Al and 2 Co; C to 1 Co (×3); C to 1 Al and 1 Co (×2)"}, "after": {"eV_against_the_top_on_the_structures_mesh": -0.17, "parting_Al1–C2_Å": 3.05, "bonded": "Al to 2 Al and 2 Co; C to 2 Co; H to 1 Co; C to 1 Co (×2); C to 1 Al and 1 Co (×2)"}}, "at_the_top": {"bonds_to_the_slab_Å": {"Al1–Co(s)": [2.3, 2.39], "Al1–Al(s)": [2.52, 2.99], "C2–Co(s)": [2.09], "C6–Co(s)": [2.1], "C8–Co(s)": [2.07], "C8–Al(s)": [2.52], "C10–Co(s)": [2.07], "C10–Al(s)": [2.52], "C12–Co(s)": [2.1]}, "own_bonds_Å": {"Al1–C2": 2.47, "C6–C8": 1.45, "C8–C10": 1.5, "C10–C12": 1.45, "Al1–C14": 2.08, "C6–C14": 1.53, "C12–C14": 1.53}, "bader_charge_e": -0.38, "bader_charges_e": {"Al1": 1.48, "C2": -0.44, "C6": -0.19, "C8": -0.24, "C10": -0.24, "C12": -0.19, "C14": -0.62}, "work_function_eV": {"clean": 5.0, "with_it": 3.8}, "d_band_centre_of_the_bonded_atoms_when_clean_eV": -0.72, "largest_move_of_a_slab_atom_Å": 0.27, "wavenumbers_cm-1": "158i 132 148 158 172 240 254 261 315 334 339 370 404 553 564 592 694 715 724 827 832 848 905 907 951 956 989 1023 1034 1127 1204 1214 1239 1280 1308 1343 1395 2532 2827 2834 2912 3018 3028 3034 3040", "structure_Å": "Al1 0.00 0.00 1.67; C2 -1.80 -1.68 1.88; H3 -1.01 -1.98 2.60; H4 -2.48 -1.00 2.42; H5 -2.39 -2.64 1.81; C6 1.58 -2.69 1.92; H7 0.86 -3.36 2.40; C8 2.96 -3.12 1.84; H9 3.31 -4.04 2.32; C10 3.83 -1.90 1.84; H11 4.80 -1.93 2.34; C12 2.96 -0.75 1.93; H13 3.34 0.16 2.42; C14 1.56 -1.22 2.32; H15 1.50 -1.18 3.43; Al(s) -2.05 1.35 -0.02; Al(s) 1.26 -1.01 -0.26; Co(s) 0.41 1.34 -0.16; Co(s) -1.28 -1.05 -0.05; Co(s) 2.09 -3.27 -0.03; Al(s) 4.58 -3.34 -0.09; Co(s) 3.67 -1.01 -0.02"}}, "doubts": ["Some of these results are doubtful; see the notes after them."], "notes_on_the_results": {"doubts": ["Al(CH3)(Cp)* has a ring that lies on the slab, and holds its Al by only one carbon, so it's well on the way to splitting."]}, "run_times": ["a search for a fragment's poses with the learned potential PET-MAD (79 atoms): 948 s on 16 vCPUs (AMD EPYC).", "a search for a step's saddles with the learned potential PET-MAD (79 atoms): 1,085 s on 16 vCPUs (AMD EPYC).", "rev-vdW-DF2 search for a saddle and its ends in our DFT code, with the learned potential PET-MAD choosing the steps, 2 runs (79 atoms): 220 to 915 s each on 16 vCPUs (AMD EPYC, Intel Xeon).", "rev-vdW-DF2 relaxation of a slab in our DFT code (64 atoms): 17 s on 16 vCPUs (AMD EPYC).", "rev-vdW-DF2 single point on a slab in our DFT code, with a search for lower electronic states, 3 runs (64 to 79 atoms): 11 to 617 s each on 16 vCPUs (AMD EPYC).", "r²SCAN+rVV10 single point on a slab in our DFT code, with a search for lower electronic states, 2 runs (64 to 79 atoms): 66 to 168 s each on 16 vCPUs (AMD EPYC).", "optB88-vdW single point on a slab in our DFT code, with a search for lower electronic states, 2 runs (64 to 79 atoms): 23 to 41 s each on 16 vCPUs (AMD EPYC).", "RPBE single point on a slab in our DFT code, with a search for lower electronic states, 2 runs (64 to 79 atoms): 18 to 54 s each on 16 vCPUs (AMD EPYC).", "searches for saddles and their ends with a learned potential, and not DFT (79 atoms): 18 s on one shared H100.", "rev-vdW-DF2 force constants of an adsorbate by finite differences in our DFT code, 3 runs (79 atoms): 426 to 611 s each on 16 vCPUs (AMD EPYC, Intel Xeon)."]}